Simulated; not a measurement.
{"formula": "FeScTeO6", "space_group": "P4_2nm", "property": "lattice thermal conductivity", "of": {"temperature_K": 600}, "method": {"name": "the phonons' Boltzmann equation with three-phonon, four-phonon and isotope scattering but none by spins, and wave-like tunnelling between branches, on forces from r²SCAN+U", "program": "The DFT code, phono3py 4.13 and FourPhonon 1.3, with our own scripts for the force constants", "known_error": "In our test of r²SCAN near 300 K on 44 crystals that are bonded in three dimensions, it lay typically 13% above single crystals' measured values and 50% above polycrystals', and one in ten was off by a factor of 2. None of those was a metal or a magnet, or held hydrogen."}, "notes": ["The crystal is taken as perfectly ordered, and any mixing of its elements on one kind of site, as in a solid solution, would usually lower the conductivity, and greatly if their masses differ widely.", "The conductivity is a mean over directions, for the perfect lattice as it is at 0 K, whether or not that survives to this temperature.", "The force constants were fitted to the forces in 40 randomly displaced supercells, with Born charges found by perturbation theory with PBEsol+U, on the crystal as relaxed in that, with a U of 3.5 eV on Fe.", "The strongest bonds set the cubic forces' share, which says little of a loosely held atom.", "The carriers' medians are weighted by the heat that each mode carries, and that of the free path needn't be the product of the other two. These medians follow whichever modes still carry the heat, so more scattering can raise them.", "Branches are counted from the lowest at each wavevector.", "The phonons' mesh has 405 wavevectors, and a listed mode's share of the heat is that of all its equivalent wavevectors together. The modes nearest Γ also stand for the longer waves that the mesh misses, so their shares, and those of the lowest frequencies, depend on the mesh.", "Tunnelling between branches is in the conductivity, and is left out of the shares of the heat and of the medians.", "The heat capacity and the diffusivity too are the vibrations' alone.", "Wavevectors q are in the reciprocal axes of the conventional cell.", "The values leave out spin–orbit coupling.", "The remaining notes are on the crystal's structure and ground state.", "In our tests on oxides, the gap in r²SCAN with a U missed measured ones by 0.5 eV on average, and was about as often too wide as too narrow.", "r²SCAN+U can choose the wrong magnetic order, or give one to a crystal that really has none."], "values": {"conductivity_W_per_m_K": 6.8, "conductivity_by_axis_W_per_m_K": {"a": 6.7, "b": 6.7, "c": 7.1}, "isotopically_pure_conductivity_W_per_m_K": 6.9, "conductivity_in_100_nm_grains_W_per_m_K": 5.0, "conductivity_by_axis_within_one_100_nm_grain_W_per_m_K": {"a": 5.1, "b": 5.1, "c": 4.9}, "frequency_below_which_heat_is_carried_in_100_nm_grains_cm-1": {"50%": 104, "90%": 261}, "percent_of_heat_by_the_lowest_three_branches_in_100_nm_grains": 65, "lattice_thermal_diffusivity_mm2_per_s": 2.0, "isochoric_heat_capacity_MJ_per_m3_K": 3.35, "heat_carriers": {"median_free_path_nm": 26, "median_speed_km_per_s": 3.9, "median_lifetime_ps": 5.4, "percent_of_heat_capacity_that_carries_half_the_heat": 0.76}, "frequency_below_which_heat_is_carried_cm-1": {"50%": 85, "90%": 200}, "percent_of_heat_by_frequency_cm-1": {"0 to 50": 21, "50 to 100": 40, "100 to 150": 23, "150 to 200": 7, "200 to 250": 2, "250 to 300": 3, "over 300": 5}, "percent_of_heat_by_branch": {"1": 33, "2": 20, "3": 21, "4": 4, "5": 4, "6": 2, "7 to 54": 16}, "modes_that_carry_the_most_heat": [{"branch": 3, "at": "q = (1/9, 0, 1/5)", "equivalent_wavevectors": 8, "frequency_cm-1": 82, "speed_km_per_s": 7.6, "lifetime_ps": 7.8, "percent_of_heat": 4.7}, {"branch": 1, "at": "q = (1/9, 0, 0)", "equivalent_wavevectors": 4, "frequency_cm-1": 33, "speed_km_per_s": 4.1, "lifetime_ps": 42, "percent_of_heat": 4.4}, {"branch": 3, "at": "q = (0, 0, 1/5)", "equivalent_wavevectors": 2, "frequency_cm-1": 63, "speed_km_per_s": 8.6, "lifetime_ps": 21, "percent_of_heat": 4.1}, {"branch": 3, "at": "q = (1/9, 0, 0)", "equivalent_wavevectors": 4, "frequency_cm-1": 54, "speed_km_per_s": 6.7, "lifetime_ps": 14, "percent_of_heat": 4.1}, {"branch": 1, "at": "q = (1/9, 0, 1/5)", "equivalent_wavevectors": 8, "frequency_cm-1": 44, "speed_km_per_s": 4.0, "lifetime_ps": 21, "percent_of_heat": 3.5}, {"branch": 1, "at": "q = (1/9, 1/9, 1/5)", "equivalent_wavevectors": 8, "frequency_cm-1": 44, "speed_km_per_s": 3.4, "lifetime_ps": 23, "percent_of_heat": 2.5}, {"branch": 1, "at": "q = (1/9, 1/9, 0)", "equivalent_wavevectors": 4, "frequency_cm-1": 33, "speed_km_per_s": 2.9, "lifetime_ps": 55, "percent_of_heat": 2.4}, {"branch": 2, "at": "q = (1/9, 0, 1/5)", "equivalent_wavevectors": 8, "frequency_cm-1": 54, "speed_km_per_s": 5.0, "lifetime_ps": 8.7, "percent_of_heat": 2.2}], "heat_capacity_weighted_anharmonic_linewidth_percent_of_frequency": 3.1, "cubic_forces_at_classical_thermal_displacements_percent_of_harmonic": 19, "four_phonon_percent_of_heat_carrying_phonons_scattering": 6, "tunnelling_percent_of_conductivity": 10}, "structure": {"cell": {"a": 4.687, "c": 9.28}, "sites": [["Fe", "2a", 0, 0, 0], ["Sc", "2a", 0, 0, 0.3291], ["Te", "2a", 0, 0, 0.6646], ["O", "4c", 0.186, 0.186, 0.8241], ["O", "4c", 0.1942, 0.1942, 0.5103], ["O", "4c", 0.2079, 0.2079, 0.1609]], "relaxed_in": "r²SCAN+U (U = 2.5 eV on Fe)", "starting_structure": "a calculated one from the Alexandria database"}, "ground_state": {"method": "r²SCAN+U", "program": "dft", "energy_above_hull_meV_per_atom": 18, "magnetic_order": "antiferromagnetic"}, "notes_on_the_results": {"notes": ["The forces are those of the antiferromagnetic state that was calculated, at 0 K. Its spins then have less symmetry than the crystal, so the fit averages the force constants over their domains, and misses the harmonic forces by 1.0%. Heat that the spins carry is left out, and so is their scattering of phonons. That scattering would lower the lattice's part, above all where the spins are disordered. In our test at 300 K, MnF₂, MnO and MnTe, and NiO and Fe₂O₃ with a U, came out at 0.7 to 1.4 times their measured conductivities, but Cr₂O₃ at 3.4 times.", "The conductivity would be 6% higher without four-phonon scattering, and 1% higher in the relaxation-time approximation.", "Our own correction for the longest sound waves, which phono3py's mesh samples poorly, gives 13% of the conductivity.", "The grains' walls are taken to scatter every phonon. The conductivity in grains includes 0.69 W/(m K) of tunnelling, which was calculated again with the walls' scattering added to the modes' widths. The values by axis within one grain include tunnelling.", "Tunnelling isn't calculated again for the mean values without four-phonon scattering and with one isotope of each element, but is held at 0.69 W/(m K).", "By the fitted force constants, the lowest optical mode at Γ is 116 cm⁻¹, moving the atoms mostly perpendicular to c, with 62% of its kinetic energy on Te, 15% on O and 14% on Sc; and the lowest mode of the waves that double the cell, at Z, is 68 cm⁻¹, moving the atoms mostly perpendicular to c, with 41% of its kinetic energy on Te, 25% on O, 18% on Fe and 16% on Sc. A mode can be low because its atoms are heavy, so these shares needn't show which atom is held most loosely.", "A separate calculation of its harmonic spectrum, by frozen waves, found no imaginary mode at its own wavevectors."]}, "run_times": {"this_property": ["Drawing of randomly displaced supercells: 3 s on 4 vCPUs (Intel Xeon).", "r²SCAN+U single point, 44 runs (spin-polarised): from 22 s (180 atoms, 1 k-point) to 1.7 min (180 atoms, 4 k-points) on 16 vCPUs, summing to 34 min.", "PBEsol+U single point (36 atoms, 24 k-points, spin-polarised): 41 s on 4 vCPUs (AMD EPYC).", "PBEsol+U single point (36 atoms, 90 k-points, spin-polarised): 31 s on 16 vCPUs (AMD EPYC).", "PBEsol+U relaxation (36 atoms, 24 k-points, spin-polarised, 5 steps): 19 s on 16 vCPUs (AMD EPYC).", "PBEsol+U single point with band energies, 3 runs (36 atoms, 90 k-points, spin-polarised): from 47 s (bands at 28 k-points) to 2.4 min (bands at 17 k-points) on 16 vCPUs, summing to 4.2 min.", "PBEsol+U DFPT permittivity and Born charges with their ground state (36 atoms, 32 k-points, further k-points of its own for the field's response, spin-polarised): 93 s on 16 vCPUs (AMD EPYC).", "phono3py and FourPhonon, phonon Boltzmann transport with three-phonon scattering and randomly sampled four-phonon processes, after a fit of force constants to given forces (18 atoms, 405 three-phonon q-points): 3.2 min on 16 vCPUs (AMD EPYC).", "Together these used 12 vCPU-hours."]}}